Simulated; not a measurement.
{"formula": "Nb2CoAl3", "space_group": "P6_3/mmc", "property": "optical response and colour of a metal", "method": {"name": "r²SCAN", "program": "dft", "known_error": "In our tests on 21 metals, its reflectance near 633 nm missed the measured one by 4 percentage points in the median, but by 19 to 28 in copper, TiN and AuAl₂, and in an earlier test by 38 in VN."}, "notes": ["The spectrum is that of independent particles, without local fields or spin–orbit coupling. The free electrons' damping isn't calculated, but taken as 0.1 eV. The transitions between bands are smeared by 0.1 eV, and their lifetimes, which would smooth peaks and dips, are left out.", "A reflectance is a flat surface's at normal incidence, and the colour is that of its mirror reflection in daylight. They and ε are means over polarisations. The film is free-standing and has that mean ε, and the sunlight is AM1.5G. The sphere is far smaller than the wavelength, and a value for a range is a mean over photon energy.", "These are the figures of the magnetic order that is given, and can change much with that order. The plasma energy and colour can be far off if the moments are false.", "The lowest plasmon is taken as the first energy at which ε₁ rises through zero with an ε₂ under 2, or under 5 if that zero is sharp. The strongest peak of energy loss can lie far higher. Over 8 eV ε₁ often grazes zero, so the plasmon can be many eV wide, and another zero could have counted. Its energy hasn't been tested against measurement.", "The remaining notes are on the crystal's structure and ground state.", "r²SCAN can give a metal moments that are too large, or that the real one lacks, and can choose the wrong order."], "caution": "The crystal's structure or ground state is in some doubt; see the notes after the results.", "values": {"unscreened_plasma_energy_of_free_electrons_eV": 2.35, "polarisation_of_plasmon_and_onset": "none, as they are those of the mean ε", "lowest_plasmon_eV": 18.74, "interband_onset_eV": null, "reflectance_percent": {"450 nm": 51, "550 nm": 52, "633 nm": 53, "650 nm": 53}, "permittivity_at_633_nm": {"ε1": 2.9, "ε2": 23}, "interband_ε2": {"0.5 eV": 64, "0.75 eV": 49, "1 eV": 44, "1.25 eV": 34, "1.5 eV": 28, "2 eV": 23, "3 eV": 18, "5 eV": 8.3}, "colour_CIELAB": {"L*": 78, "a*": 0, "b*": 2, "C*": 2}, "sunlight_absorbed_by_an_opaque_piece_percent": 43, "daylight_through_a_10_nm_film_percent": 21, "width_of_hyperbolic_range_eV": 0.0, "absorption_of_a_small_sphere_in_water_um2_per_um3": {"400 to 700 nm": 12, "700 to 1350 nm": 4.8}, "mean_interband_ε2_from_800_to_2500_nm": 42}, "structure": {"cell": {"a": 5.117, "c": 7.821}, "sites": [["Nb", "4f", "1/3", "2/3", 0.0695], ["Co", "2a", 0, 0, 0], ["Al", "6h", 0.833, 0.666, 0.25]], "relaxed_in": "r²SCAN", "starting_structure": "a calculated one from the Open Quantum Materials Database"}, "ground_state": {"method": "r²SCAN", "program": "dft", "energy_above_hull_meV_per_atom": 0, "magnetic_order": "antiferromagnetic", "kind_of_order_is_decided_in_this_method": false}, "notes_on_the_results": {"notes": ["The free electrons' plasma energy is 2.35 eV (2.3 across c and 2.4 along c). The mean ε₁ first rises through zero at 0.58 eV, but with an ε₂ of 57 that is too damped to count as a plasmon. The lowest zero that is sharp, or has little loss, is the plasmon at 18.74 eV.", "Up to 8 eV, the mean ε₂ of the transitions between bands has a local peak of 10 at 6.3 eV. It is already over 1 at 0.3 eV, the lowest energy that is looked at, so no onset is given. A clear window, in which it stays under 1 just above the plasmon, is looked for only where the plasmon lies under 5 eV.", "At 633 nm, by axis, ε is 4.0 + 19i across c and 0.64 + 32i along c. Depending on the polarisation, it reflects 50% across c and 61% along c, a contrast of 11 points.", "The absorption of a small sphere of it in water has no strong, clear peak between 0.5 and 5 eV, but rises to 56 μm² per μm³ by 5 eV. The sphere's plasmon needs ε₁ near −3.5 and a small ε₂.", "From 1.00 eV to 1.76 eV, ε₁ is negative for one polarisation and positive for another, and that is the widest of several such stretches. But to count as hyperbolic it has to be larger in size than ε₂ in both, and no such range is 0.05 eV wide. Within that stretch it comes nearest at 1.64 eV, where ε is 2.0 + 21i across c and −2.3 + 32i along c.", "The remaining notes are on the crystal's structure and ground state.", "The magnetic order is undecided, since the lowest states are too close to rank with confidence."]}, "run_times": {"this_property": ["r²SCAN single point with independent-particle optics (12 atoms, 700 k-points, 138 bands, k·p interpolation between the k-points, spin-polarised): 67 s on 16 vCPUs (AMD EPYC)."]}}